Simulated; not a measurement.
{"formula": "TaCrSi", "space_group": "Pnma", "property": "plasma frequency and Fermi velocity", "method": {"name": "r²SCAN", "program": "The DFT code and BoltzTraP2 26.3.1", "known_error": "In our tests on 28 metals, its plasma frequencies missed the measured ones by 13% in the median and were mostly too high, most of all in the magnets Fe and FeSn, at 1.7 and 2.6 times the measured."}, "notes": ["BoltzTraP2 interpolated the bands from 216 irreducible k-points. The sums over the Fermi surface are at 300 K, without spin–orbit coupling. The plasma frequency is Drude's, unscreened. All electrons are taken to have one mean free path λ, which isn't calculated. Correlations that make electrons heavier are left out.", "These are the figures of the magnetic order that is given, and can change much with that order.", "The remaining notes are on the crystal's structure and ground state.", "r²SCAN can give a metal moments that are too large, or that the real one lacks, and can choose the wrong order."], "caution": "Some of these results are doubtful; see the notes after them.", "values": {"plasma_frequency_eV": 1.47, "rms_fermi_velocity_1e5_m_per_s": 2.37, "resistivity_times_mean_free_path_1e-16_ohm_m2": 56.9, "lowest_plasma_frequency_eV": 1.39, "highest_plasma_frequency_eV": 1.59, "resistivity_times_mean_free_path_along_best_axis_1e-16_ohm_m2": 51.7, "resistivity_times_mean_free_path_along_worst_axis_1e-16_ohm_m2": 60.1}, "structure": {"cell": {"a": 6.246, "b": 3.675, "c": 7.53}, "sites": [["Ta", "4c", 0.0343, 0.25, 0.1731], ["Cr", "4c", 0.1383, 0.25, 0.5549], ["Si", "4c", 0.2597, 0.25, 0.8639]], "relaxed_in": "r²SCAN", "starting_structure": "a calculated one from the Alexandria database"}, "ground_state": {"method": "r²SCAN", "program": "dft", "energy_above_hull_meV_per_atom": 0, "magnetic_order": "antiferromagnetic"}, "notes_on_the_results": {"notes": ["The plasma frequency is 1.59 eV along c, 1.41 along a and 1.39 along b, with a root mean square of 1.47. On their own k-mesh, these sums have 0.21 states per eV and atom at the Fermi level.", "The resistivity times λ is 51.7 × 10⁻¹⁶ Ω m² along c, 59.7 along a and 60.1 along b, with a harmonic mean of 56.9.", "In this method it has few carriers, whose number rests on a slight overlap of the bands, so these figures are only rough."]}, "run_times": {"this_property": ["r²SCAN single point with band energies, 3 runs (12 atoms, 500 k-points, spin-polarised): from 28 s (bands at 84 k-points) to 56 s (bands at 320 k-points) on 16 vCPUs (AMD EPYC), summing to 2.3 min.", "BoltzTraP2, band interpolation and Boltzmann transport, 2 runs (12 atoms, 12 bands): 4 s (84 irreducible k-points) and 4 s (216 irreducible k-points) on 4 vCPUs (AMD EPYC).", "Together these used 37 vCPU-minutes."]}}